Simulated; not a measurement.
{"formula": "ZnIn2CrCl6", "space_group": "Cm", "property": "electric field gradients and quadrupole couplings", "method": {"name": "r²SCAN+U+rVV10 (U = 1 eV on Cr)", "program": "dft", "known_error": "In our tests on 74 crystals, none a known magnet or with a U, 83 quadrupole couplings lay typically 10% from the measured ones, but small ones can be far off, and in four salts with nearly degenerate d orbitals Fe's Mössbauer splittings were mostly 1.6 to 3 times too large."}, "notes": ["The gradients are for atoms at rest. Vzz is the tensor's principal value of largest size. A coupling is the size of eQVzz/h, for the isotope's tabulated quadrupole moment Q (Stone, IAEA, INDC(NDS)-0833, 2021). A site's number counts its element's sites in the structure's order.", "Spin–orbit coupling is left out, which can move the gradients at and beside In. In our tests it moved some heavy elements' by next to nothing, and Bi's in Bi₂Se₃ by over half.", "The gradients are those of the magnetic state, whose order, uneven filling of the orbitals or slight distortion can give a site a gradient or an asymmetry that the structure's symmetry forbids. Where it makes a site's atoms differ, the largest is given. An NQR line leaves out the hyperfine field of that order, which would split it.", "The remaining notes are on the crystal's structure and ground state.", "In our tests on five chlorides and bromides, the gap in r²SCAN with a U was up to 1.5 eV too narrow.", "r²SCAN+U+rVV10 can choose the wrong magnetic order, or give one to a crystal that really has none."], "caution": "Some of these results are doubtful; see the notes after them.", "structure": {"cell": {"a": 11.753, "b": 6.917, "c": 8.178, "beta": 127.94}, "sites": [["Zn", "2a", 0, 0, 0], ["In", "2a", 0.2035, 0, 0.6515], ["In", "2a", 0.7519, 0, 0.1602], ["Cr", "2a", 0.4782, 0, 0.3641], ["Cl", "2a", 0.197, 0, 1.0163], ["Cl", "2a", 0.7749, 0, 0.7218], ["Cl", "4b", 0.0437, 0.2609, 0.2131], ["Cl", "4b", 0.4451, 0.248, 0.5265]], "relaxed_in": "r²SCAN+U+rVV10 (U = 1 eV on Cr)", "starting_structure": "a calculated one from the Alexandria database"}, "values": {"sites": {"Zn": {"Vzz_1e21_V_per_m2": -6.05, "asymmetry": 0.37, "isotope": "67Zn", "quadrupole_coupling_size_MHz": 17.8, "highest_NQR_line_MHz": 5.22}, "In1": {"Vzz_1e21_V_per_m2": -3.44, "asymmetry": 0.28, "isotope": "115In", "quadrupole_coupling_size_MHz": 64.2, "highest_NQR_line_MHz": 10.6}, "In2": {"Vzz_1e21_V_per_m2": -4.41, "asymmetry": 0.84, "isotope": "115In", "quadrupole_coupling_size_MHz": 82.4, "highest_NQR_line_MHz": 12.9}, "Cr": {"Vzz_1e21_V_per_m2": -5.46, "asymmetry": 0.1, "isotope": "53Cr", "quadrupole_coupling_size_MHz": 19.8, "highest_NQR_line_MHz": 9.92}, "Cl1": {"Vzz_1e21_V_per_m2": 11.7, "asymmetry": 0.24, "Vzz_axis": "towards a neighbouring Zn", "isotope": "35Cl", "quadrupole_coupling_size_MHz": 23.2, "highest_NQR_line_MHz": 11.7}, "Cl2": {"Vzz_1e21_V_per_m2": 14.6, "asymmetry": 0.23, "Vzz_axis": "towards a neighbouring Zn", "isotope": "35Cl", "quadrupole_coupling_size_MHz": 28.8, "highest_NQR_line_MHz": 14.5}, "Cl3": {"Vzz_1e21_V_per_m2": 11.6, "asymmetry": 0.23, "Vzz_axis": "towards a neighbouring Zn", "isotope": "35Cl", "quadrupole_coupling_size_MHz": 23.0, "highest_NQR_line_MHz": 11.6}, "Cl4": {"Vzz_1e21_V_per_m2": 5.72, "asymmetry": 0.18, "Vzz_axis": "towards a neighbouring Cr", "isotope": "35Cl", "quadrupole_coupling_size_MHz": 11.3, "highest_NQR_line_MHz": 5.68}}}, "ground_state": {"method": "r²SCAN+U+rVV10", "program": "dft", "energy_above_hull_meV_per_atom": 38, "magnetic_order": "antiferromagnetic"}, "notes_on_the_results": {"notes": ["By Löwdin's projections, Cl1's p orbital along the axis of Vzz holds 1.77 electrons, and the two across it 1.90 each on average; Cl2's p orbital along the axis of Vzz holds 1.76 electrons, and the two across it 1.92 each on average; Cl3's p orbital along the axis of Vzz holds 1.78 electrons, and the two across it 1.89 each on average. These counts move charge from anions to cations, so they compare only between sites with like neighbours, and to about 0.03 electron. In our tests an imbalance of under 0.2 electron followed the gradient poorly.", "Where the asymmetry is near 1, Vzz's sign and axis say little.", "The remaining notes are on the crystal's structure and ground state.", "The electrons with a U may settle in several states, and this is the lowest that a search found in this cell."]}, "run_times": {"this_property": ["r²SCAN+U+rVV10 single point with electric field gradients (20 atoms, 98 k-points, spin-polarised): 72 s on 16 vCPUs (Intel Xeon).", "r²SCAN+U+rVV10 single point (20 atoms, 98 k-points, spin-polarised): 98 s on 16 vCPUs (Intel Xeon).", "Together these used 45 vCPU-minutes."]}}